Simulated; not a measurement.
{"formula": "NaUO2F2", "space_group": "P2_1/c", "property": "refractive index and optical absorption", "method": {"name": "r²SCAN+U by independent particles, moved to HSE06's gap, without excitons, local fields, phonons or spin–orbit coupling", "program": "dft", "known_error": "We have no test on magnets, and in our tests on 54 other crystals with direct gaps over 1.2 eV, it missed the refractive index measured below the gap by 3% on average."}, "notes": ["In a magnet one shift for all transitions is crude, and those within an ion's own shell, which colour many such crystals, are missing. With uranium, spin–orbit coupling could lower the edge by anything from almost nothing to about 1.2 eV, and no value from this spectrum is corrected for that. If p, d or f levels of uranium form a band edge, spin–orbit coupling mixes them, which can brighten a weak or forbidden transition, though not one that parity forbids, and can shrink the spread between polarisations. r²SCAN+U misplaces the f levels of uranium, so the transitions from or to them are unreliable.", "Spin–orbit coupling, which is left out, splits a partly filled f shell, and may change the gap and this spectrum markedly.", "The onsets share the error of HSE06's gap. We have no test on such magnets, and in our tests on four magnetic dioxides of actinides HSE06 missed the measured gap by 0.3 eV on average.", "Coordinates of k are in the reciprocal axes of the conventional cell.", "The remaining notes are on the crystal's structure and ground state.", "The ground state's moments on uranium are the spins alone, without the orbital moments that spin–orbit coupling brings. The real moments on uranium, and their order, may be quite different, or they may vanish.", "In our tests on UO₂, CeO₂ and CeF₃, the gap in r²SCAN+U was about 1 to 3 eV too narrow (against the measured gaps in Chen and Kaltsoyannis, J. Phys. Chem. C 126, 11426, 2022; Lukens et al., Chemical Science, 2023; and Itoh et al., Journal of Luminescence, 2009).", "With spin–orbit coupling a gap in r²SCAN+U is usually too narrow, so it needn't be nearer the real one than the gap without.", "r²SCAN+U can choose the wrong magnetic order, or give one to a crystal that really has none."], "caution": "Some of these results are doubtful; see the notes after them.", "structure": {"cell": {"a": 8.136, "b": 5.701, "c": 7.957, "beta": 100.6}, "sites": [["Na", "4e", 0.1625, 0.2365, 0.3525], ["U", "4e", 0.3334, 0.7405, 0.187], ["O", "4e", 0.3176, 0.6264, 0.9316], ["O", "4e", 0.4371, 0.0771, 0.7972], ["F", "4e", 0.0939, 0.5681, 0.1869], ["F", "4e", 0.1917, 0.0534, 0.0957]], "relaxed_in": "r²SCAN+U (U = 1 eV on uranium)", "starting_structure": "a guess, made by putting other elements into another crystal's structure, and relaxing or resizing it with learned potentials"}, "values": {"refractive_index_at_long_wavelengths": 1.77, "electronic_permittivity": 3.15, "refractive_index_at_589_nm": 1.81, "refractive_index_at_589_nm_by_polarisation": {"nearly perpendicular to the bc plane": 1.74, "along b": 1.79, "at 4° from c": 1.89}, "birefringence_at_long_wavelengths": 0.132, "birefringence_at_589_nm": 0.145, "abbe_number": 31, "onset_of_direct_absorption_at_1_per_μm_eV": 4.1, "onset_above_band_gap_eV": 0.17, "onset_of_direct_absorption_at_10_per_μm_eV": 5.23, "direct_absorption_at_589_nm_per_μm": 0, "efficiency_of_an_ideal_solar_cell_0.5_μm_thick_by_direct_absorption_percent": 0.0}, "ground_state": {"method": "r²SCAN+U", "program": "dft", "energy_above_hull_meV_per_atom": 7, "magnetic_order": "antiferromagnetic"}, "notes_on_the_results": {"notes": ["Every transition is moved up by 1.38 eV, which makes the least direct gap 3.93 eV, as in HSE06. That is also its band gap.", "The transition across r²SCAN+U's least direct gap, at a point near k = (0.07, 0.17, −0.01), is forbidden or nearly so: its Kane energy 2|p|²/m is under 0.01 eV. No transition at that point up to 3.0 eV higher has a mean Kane energy of 1 eV.", "Some polarisation reaches 1 per μm at 4.05 eV, but from 4.25 to 4.94 eV none does, and only at 5.04 eV do they all. The first polarisation lies along b and the last nearly perpendicular to the bc plane, 90° apart. In between, the strongest absorption falls back to 0.35 per μm, at 4.70 eV.", "Up to 11 eV, the mean ε₂, smoothed by 0.1 eV, has peaks of 3.3 at 5.9 eV, 2.9 at 9.5 eV and 2.6 at 10.5 eV.", "A weaker band lies below the main absorption, and the onset at 1 per μm may be either's."]}, "run_times": {"this_property": ["HSE06 single point with band energies, 2 runs (24 atoms, 24 k-points, bands at 7 k-points, spin-polarised): 5.3 to 9.5 min each on 16 vCPUs.", "PBEsol+U single point, 2 runs (24 atoms, 8 k-points, spin-polarised): 42 to 47 s each on 4 vCPUs (Intel Xeon).", "PBEsol+U search for the lowest filling of the orbitals (24 atoms, 8 k-points, spin-polarised, light settings): 1.8 min on 4 vCPUs (Intel Xeon).", "r²SCAN+U single point with independent-particle optics, 2 runs (24 atoms, 120 k-points, spin-polarised): 5.0 min (1 k-point for the optics, 87 empty bands) and 23 min (124 empty bands, k·p interpolation between the k-points) on 16 vCPUs.", "Together these used 12 vCPU-hours."]}}